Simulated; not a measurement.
{"formula": "Cs3Sc2Br9", "space_group": "P6_3/mmc", "property": "electric field gradients and quadrupole couplings", "method": {"name": "r²SCAN+rVV10", "program": "dft", "known_error": "In our tests on 74 crystals, 83 quadrupole couplings of various elements lay typically 10% from the measured ones, and within 25% four times in five, though small ones can be far off."}, "notes": ["The gradients are for atoms at rest. Vzz is the tensor's principal value of largest size. A coupling is the size of eQVzz/h, for the isotope's tabulated quadrupole moment Q (Stone, IAEA, INDC(NDS)-0833, 2021). A site's number counts its element's sites in the structure's order.", "The remaining notes are on the crystal's structure and ground state.", "The gap of a halide in r²SCAN+rVV10 is typically 25 to 35% too narrow, by our tests."], "values": {"sites": {"Cs1": {"Vzz_1e21_V_per_m2": -1.54, "asymmetry": 0.0, "isotope": "133Cs", "quadrupole_coupling_size_MHz": 0.128, "highest_NQR_line_MHz": 0.027}, "Cs2": {"Vzz_1e21_V_per_m2": 2.79, "asymmetry": 0.0, "isotope": "133Cs", "quadrupole_coupling_size_MHz": 0.231, "highest_NQR_line_MHz": 0.05}, "Sc": {"Vzz_1e21_V_per_m2": 0.66, "asymmetry": 0.0, "isotope": "45Sc", "quadrupole_coupling_size_MHz": 3.5, "highest_NQR_line_MHz": 0.75}, "Br1": {"Vzz_1e21_V_per_m2": -12.0, "asymmetry": 0.44, "Vzz_axis": "at right angles to c", "isotope": "79Br", "quadrupole_coupling_size_MHz": 89.4, "highest_NQR_line_MHz": 46.1}, "Br2": {"Vzz_1e21_V_per_m2": 7.85, "asymmetry": 0.01, "Vzz_axis": "towards a neighbouring Sc", "isotope": "79Br", "quadrupole_coupling_size_MHz": 58.6, "highest_NQR_line_MHz": 29.3}}}, "structure": {"cell": {"a": 7.613, "c": 19.026}, "sites": [["Cs", "2b", 0, 0, 0.25], ["Cs", "4f", "1/3", "2/3", 0.0778], ["Sc", "4f", "1/3", "2/3", 0.6545], ["Br", "6h", 0.5078, 0.0156, 0.25], ["Br", "12k", 0.1674, 0.3348, 0.5861]], "relaxed_in": "r²SCAN+rVV10", "starting_structure": "a calculated one from the Materials Project"}, "ground_state": {"method": "r²SCAN+rVV10", "program": "dft", "energy_above_hull_meV_per_atom": 0, "magnetic_order": "none"}, "notes_on_the_results": {"notes": ["By Löwdin's projections, Br1's p orbital along the axis of Vzz holds 1.85 electrons, and the two across it 1.78 each on average; Br2's p orbital along the axis of Vzz holds 1.75 electrons, and the two across it 1.82 each on average. These counts move charge from anions to cations, so they compare only between sites with like neighbours, and to about 0.03 electron. In our tests an imbalance of under 0.2 electron followed the gradient poorly."]}, "run_times": {"this_property": ["r²SCAN+rVV10 single point with electric field gradients (28 atoms, 50 k-points): 18 s on 16 vCPUs (Intel Xeon).", "r²SCAN+rVV10 single point (28 atoms, 50 k-points): 28 s on 16 vCPUs (Intel Xeon).", "Together these used 12 vCPU-minutes."]}}